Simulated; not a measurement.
{"formula": "Pd2Te3", "space_group": "R-3c", "property": "electric field gradients and quadrupole couplings", "method": {"name": "r²SCAN+rVV10", "program": "our DFT code", "known_error": "In our tests on 74 crystals, 83 quadrupole couplings of various elements lay typically 10% from the measured ones, and within 25% four times in five, though small ones can be far off."}, "notes": ["The gradients are for atoms at rest. Vzz is the tensor's principal value of largest size. A coupling is the size of eQVzz/h, for the isotope's tabulated quadrupole moment Q (Stone, IAEA, INDC(NDS)-0833, 2021).", "Spin–orbit coupling is left out, which can move the gradients at and beside Te. In our tests it moved some heavy elements' by next to nothing, and Bi's in Bi₂Se₃ by over half.", "The gradient at Pd is what is left of large parts that cancel. In our repeats of gradients over 0.3 × 10²¹ V/m² that passed our other checks, our DFT code's and VASP's sizes differed by over a quarter at 3 of 36 sites of Pd and 12 of 55 of Pt."], "caution": "Some of these results are doubtful; see the notes after them.", "values": {"sites": {"Pd": {"Vzz_1e21_V_per_m2": 0.44, "asymmetry": 0.0, "Vzz_axis": "along c", "isotope": "105Pd", "quadrupole_coupling_size_MHz": 7.08, "highest_NQR_line_MHz": 2.12}, "Te": {"Vzz_1e21_V_per_m2": -28.1, "asymmetry": 0.11}}}, "structure": {"cell": {"a": 6.962, "c": 17.551}, "sites": [["Pd", "12c", 0, 0, 0.1522], ["Te", "18e", 0.3072, 0, 0.25]], "relaxed_in": "r²SCAN+rVV10", "starting_structure": "a calculated one from the Alexandria database"}, "ground_state": {"method": "r²SCAN+rVV10", "program": "our DFT code", "energy_above_hull_meV_per_atom": 57, "magnetic_order": "none"}, "notes_on_the_results": {"notes": ["By Löwdin's projections, Pd's d orbitals hold 9.22 electrons, and dxy + dx²−y² − (dxz + dyz)/2 − dz² is −0.04, with z along the axis of Vzz. These counts move charge from anions to cations, so they compare only between sites with like neighbours, and to about 0.03 electron. A positive imbalance makes Vzz more positive, but uneven p orbitals, which aren't counted, often outweigh it.", "At Te, a coarser mesh of k-points may change the gradient by up to a quarter, or by 0.04 × 10²¹ V/m² where it is small.", "The remaining notes are on the crystal's structure and ground state.", "Another structure of this formula, one from OQMD in space group P-3m1, lies 45 meV per atom below the crystal."]}, "run_times": {"this_property": ["Our DFT code, r²SCAN+rVV10 single point with electric field gradients, 2 runs (10 atoms): 21 s (9×9×9 k-mesh) and 25 s (12×12×12 k-mesh) on 16 vCPUs (AMD EPYC).", "Our DFT code, r²SCAN+rVV10 single point (10 atoms, 7×7×7 k-mesh): 30 s on 4 vCPUs (AMD EPYC).", "Together these used 14 vCPU-minutes."]}}